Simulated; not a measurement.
{"material": "amorphous Nd₀.₆Sc₀.₄O₁.₅ on GaN", "family": "amorphous insulators on GaN and silicon carbide", "design": {"channel": "GaN", "host": "Nd", "guest": "Sc", "share": 0.4, "nitrogen": 0}, "what": "one periodic stack of amorphous Nd₀.₆Sc₀.₄O₁.₅ and GaN(0001), with two interfaces", "formula": "Ga120Nd24Sc16H18N120O69", "method": "Quenched from the melt with the learned potential PET-MAD, and partly relaxed in r²SCAN (our DFT code) with the channel's inner planes held. The barriers use this stack's line-up, HSE06 edges for the channel, and dielectric-dependent PBE0 edges for the vibrating glass. The channel is two mirrored halves, whose backs are capped with hydrogen and face each other across a gap.", "check_against_measurements": {"summary": "Barriers for holes were compared with 18 photoemission values from three groups, mostly of simple oxides on GaN. A change of insulator within one group's values was 0.63 eV off, against 1.03 eV for predicting no change, but among the metal oxides alone it was hardly better than predicting no change. Barriers for electrons failed the same check (1.6 eV off, no better than no change), and oxynitrides, the interface's own dipole and the other properties are unchecked.", "properties": {"barrier for holes": {"bar": "missed, with an error in a change of 0.63 eV, where 0.5 was allowed and predicting no change gives 1.03", "least_change_taken_as_resolved": "0.65 eV"}}, "failed": {"barrier for electrons": "an error in a change of 1.63 eV, against a bar of 0.50 and 1.60 for predicting no change"}}, "known_limit": "Against 12 measured cases on GaN and SiC, ten of this method's conduction edges were within about 0.8 eV, as often high as low. MgO's was about 3 eV too low, and that of an oxide of Al and Ti 1.5 eV too high. So a change in the barrier for electrons between insulators was no better than predicting none. Where our DFT code holds a lanthanide's 4f shell in the core, it uses pslibrary's PAW files with an added f projector. That projector was set by agreement with VASP, so a repeat in VASP isn't wholly independent.", "caveats": ["The learned potential treated Nd as La. DFT has Nd with its 4f shell in the core, so the edges leave out any 4f levels.", "By our own rule, a cell is partly crystallised if its cations' strongest Bragg peak is over half a perfect crystal's. Glassy ones have 0.15 to 0.4 of it, and some lie between.", "The hybrid's gaps of these glasses can miss those of real films by about 2 eV either way. Silica's is 9.9 eV against a measured 8.9 (Afanas'ev and Stesmans, 2000), and MgO's barriers on GaN are 2.3 eV for holes and 0.1 for electrons, against a measured 1.2 and 2.8 (Supardan and colleagues, 2019)."], "quench_ps": 13.8, "partly_crystallised": false, "strongest_bragg_peak_of_the_cations": 0.282, "barriers_ev": {"electrons": 1.321, "holes": 0.836}, "r2scan_gap_at_one_k_point_ev": 2.376, "largest_force_left_ev_angstrom": 0.368, "structure_from_learned_potential": {"lattice_angstrom": [[9.567, 5.524, 0.0], [-9.567, 5.524, 0.0], [0.0, 0.0, 47.366]], "sites_fractional": [["Ga", 0.996, 0.4941, 0.5912], ["Ga", 0.1666, 0.8405, 0.5923], ["Ga", 0.9948, 0.9997, 0.5925], ["Ga", 0.163, 0.3324, 0.5933], ["Ga", 0.3284, 0.6688, 0.5942], ["Ga", 0.3253, 0.1669, 0.5905], ["Ga", 0.5052, 0.4967, 0.5921], ["Ga", 0.6622, 0.8278, 0.5936], ["Ga", 0.4953, 0.0012, 0.5912], ["Ga", 0.6663, 0.3324, 0.5892], ["Ga", 0.8378, 0.669, 0.5927], ["Ga", 0.8222, 0.1574, 0.5919], ["N", 0.163, 0.6674, 0.5794], ["N", 0.3314, 0.003, 0.5778], ["N", 0.1599, 0.1663, 0.5783], ["N", 0.3346, 0.5015, 0.5809], ["N", 0.4968, 0.8325, 0.5799], ["N", 0.4964, 0.3297, 0.5775], ["N", 0.6688, 0.6665, 0.5793], ["N", 0.8265, 0.9937, 0.5788], ["N", 0.6625, 0.1643, 0.5773], ["N", 0.8331, 0.5014, 0.5782], ["N", 0.9985, 0.8359, 0.5787], ["N", 0.994, 0.3256, 0.579], ["Ga", 0.1667, 0.6671, 0.5379], ["Ga", 0.3331, 0.0003, 0.537], ["Ga", 0.1653, 0.1666, 0.5373], ["Ga", 0.3335, 0.5003, 0.5385], ["Ga", 0.4997, 0.8328, 0.538], ["Ga", 0.4993, 0.3329, 0.5367], ["Ga", 0.6674, 0.6671, 0.5378], ["Ga", 0.8325, 0.9989, 0.5377], ["Ga", 0.6664, 0.166, 0.5367], ["Ga", 0.8339, 0.501, 0.5371], ["Ga", 0.9999, 0.8338, 0.5376], ["Ga", 0.9993, 0.3319, 0.5376], ["N", 0.0, 0.5, 0.524], ["N", 0.1667, 0.8333, 0.524], ["N", 0.0, 0.0, 0.524], ["N", 0.1667, 0.3333, 0.524], ["N", 0.3333, 0.6667, 0.524], ["N", 0.3333, 0.1667, 0.524], ["N", 0.5, 0.5, 0.524], ["N", 0.6667, 0.8333, 0.524], ["N", 0.5, 0.0, 0.524], ["N", 0.6667, 0.3333, 0.524], ["N", 0.8333, 0.6667, 0.524], ["N", 0.8333, 0.1667, 0.524], ["Ga", 0.0, 0.5, 0.4827], ["Ga", 0.1667, 0.8333, 0.4827], ["Ga", 0.0, 0.0, 0.4827], ["Ga", 0.1667, 0.3333, 0.4827], ["Ga", 0.3333, 0.6667, 0.4827], ["Ga", 0.3333, 0.1667, 0.4827], ["Ga", 0.5, 0.5, 0.4827], ["Ga", 0.6667, 0.8333, 0.4827], ["Ga", 0.5, 0.0, 0.4827], ["Ga", 0.6667, 0.3333, 0.4827], ["Ga", 0.8333, 0.6667, 0.4827], ["Ga", 0.8333, 0.1667, 0.4827], ["N", 0.1667, 0.6667, 0.4692], ["N", 0.3333, 1.0, 0.4692], ["N", 0.1667, 0.1667, 0.4692], ["N", 0.3333, 0.5, 0.4692], ["N", 0.5, 0.8333, 0.4692], ["N", 0.5, 0.3333, 0.4692], ["N", 0.6667, 0.6667, 0.4692], ["N", 0.8333, 1.0, 0.4692], ["N", 0.6667, 0.1667, 0.4692], ["N", 0.8333, 0.5, 0.4692], ["N", 0.0, 0.8333, 0.4692], ["N", 1.0, 0.3333, 0.4692], ["Ga", 0.1667, 0.6667, 0.4279], ["Ga", 0.3333, 1.0, 0.4279], ["Ga", 0.1667, 0.1667, 0.4279], ["Ga", 0.3333, 0.5, 0.4279], ["Ga", 0.5, 0.8333, 0.4279], ["Ga", 0.5, 0.3333, 0.4279], ["Ga", 0.6667, 0.6667, 0.4279], ["Ga", 0.8333, 1.0, 0.4279], ["Ga", 0.6667, 0.1667, 0.4279], ["Ga", 0.8333, 0.5, 0.4279], ["Ga", 0.0, 0.8333, 0.4279], ["Ga", 1.0, 0.3333, 0.4279], ["N", 0.0, 0.5, 0.4144], ["N", 0.1667, 0.8333, 0.4144], ["N", 0.0, 0.0, 0.4144], ["N", 0.1667, 0.3333, 0.4144], ["N", 0.3333, 0.6667, 0.4144], ["N", 0.3333, 0.1667, 0.4144], ["N", 0.5, 0.5, 0.4144], ["N", 0.6667, 0.8333, 0.4144], ["N", 0.5, 0.0, 0.4144], ["N", 0.6667, 0.3333, 0.4144], ["N", 0.8333, 0.6667, 0.4144], ["N", 0.8333, 0.1667, 0.4144], ["Ga", 0.0, 0.5, 0.373], ["Ga", 0.1667, 0.8333, 0.373], ["Ga", 0.0, 0.0, 0.373], ["Ga", 0.1667, 0.3333, 0.373], ["Ga", 0.3333, 0.6667, 0.373], ["Ga", 0.3333, 0.1667, 0.373], ["Ga", 0.5, 0.5, 0.373], ["Ga", 0.6667, 0.8333, 0.373], ["Ga", 0.5, 0.0, 0.373], ["Ga", 0.6667, 0.3333, 0.373], ["Ga", 0.8333, 0.6667, 0.373], ["Ga", 0.8333, 0.1667, 0.373], ["N", 0.1667, 0.6667, 0.3595], ["N", 0.3333, 1.0, 0.3595], ["N", 0.1667, 0.1667, 0.3595], ["N", 0.3333, 0.5, 0.3595], ["N", 0.5, 0.8333, 0.3595], ["N", 0.5, 0.3333, 0.3595], ["N", 0.6667, 0.6667, 0.3595], ["N", 0.8333, 1.0, 0.3595], ["N", 0.6667, 0.1667, 0.3595], ["N", 0.8333, 0.5, 0.3595], ["N", 0.0, 0.8333, 0.3595], ["N", 1.0, 0.3333, 0.3595], ["H", 0.3333, 1.0, 0.338], ["H", 0.1667, 0.1667, 0.338], ["H", 0.3333, 0.5, 0.338], ["H", 0.5, 0.8333, 0.338], ["H", 0.6667, 0.6667, 0.338], ["H", 0.6667, 0.1667, 0.338], ["H", 0.8333, 0.5, 0.338], ["H", 0.0, 0.8333, 0.338], ["H", 1.0, 0.3333, 0.338], ["Ga", 0.0075, 0.5019, 0.9961], ["Ga", 0.1732, 0.8345, 0.0004], ["Ga", 0.0015, 0.0015, 0.0084], ["Ga", 0.1838, 0.3394, 0.9988], ["Ga", 0.3389, 0.6661, 0.9985], ["Ga", 0.3417, 0.1625, 0.9965], ["Ga", 0.5122, 0.4982, 0.9997], ["Ga", 0.669, 0.8274, 0.002], ["Ga", 0.5084, 0.9961, 0.9999], ["Ga", 0.6651, 0.3241, 0.9962], ["Ga", 0.834, 0.665, 0.0088], ["Ga", 0.8468, 0.1724, 0.0011], ["N", 0.1695, 0.6657, 0.0127], ["N", 0.3406, 0.9989, 0.0132], ["N", 0.1742, 0.165, 0.0122], ["N", 0.3469, 0.5042, 0.0134], ["N", 0.503, 0.8298, 0.0141], ["N", 0.5026, 0.3267, 0.0126], ["N", 0.6695, 0.6641, 0.0167], ["N", 0.8349, 0.9998, 0.0155], ["N", 0.6755, 0.1673, 0.013], ["N", 0.8352, 0.4961, 0.0109], ["N", 0.0031, 0.8335, 0.0145], ["N", 0.0143, 0.3413, 0.0128], ["Ga", 0.1672, 0.6656, 0.054], ["Ga", 0.3351, 0.0008, 0.0543], ["Ga", 0.171, 0.1699, 0.055], ["Ga", 0.3357, 0.5017, 0.0544], ["Ga", 0.499, 0.8326, 0.0548], ["Ga", 0.5005, 0.3323, 0.0539], ["Ga", 0.6645, 0.6659, 0.0569], ["Ga", 0.8314, 0.0001, 0.0564], ["Ga", 0.6672, 0.1667, 0.0543], ["Ga", 0.8333, 0.4956, 0.0546], ["Ga", 0.0021, 0.8334, 0.0569], ["Ga", 0.0028, 0.3354, 0.0542], ["N", 0.0, 0.5, 0.0683], ["N", 0.1667, 0.8333, 0.0683], ["N", 0.0, 0.0, 0.0683], ["N", 0.1667, 0.3333, 0.0683], ["N", 0.3333, 0.6667, 0.0683], ["N", 0.3333, 0.1667, 0.0683], ["N", 0.5, 0.5, 0.0683], ["N", 0.6667, 0.8333, 0.0683], ["N", 0.5, 0.0, 0.0683], ["N", 0.6667, 0.3333, 0.0683], ["N", 0.8333, 0.6667, 0.0683], ["N", 0.8333, 0.1667, 0.0683], ["Ga", 0.0, 0.5, 0.1097], ["Ga", 0.1667, 0.8333, 0.1097], ["Ga", 0.0, 0.0, 0.1097], ["Ga", 0.1667, 0.3333, 0.1097], ["Ga", 0.3333, 0.6667, 0.1097], ["Ga", 0.3333, 0.1667, 0.1097], ["Ga", 0.5, 0.5, 0.1097], ["Ga", 0.6667, 0.8333, 0.1097], ["Ga", 0.5, 0.0, 0.1097], ["Ga", 0.6667, 0.3333, 0.1097], ["Ga", 0.8333, 0.6667, 0.1097], ["Ga", 0.8333, 0.1667, 0.1097], ["N", 0.1667, 0.6667, 0.1232], ["N", 0.3333, 1.0, 0.1232], ["N", 0.1667, 0.1667, 0.1232], ["N", 0.3333, 0.5, 0.1232], ["N", 0.5, 0.8333, 0.1232], ["N", 0.5, 0.3333, 0.1232], ["N", 0.6667, 0.6667, 0.1232], ["N", 0.8333, 1.0, 0.1232], ["N", 0.6667, 0.1667, 0.1232], ["N", 0.8333, 0.5, 0.1232], ["N", 0.0, 0.8333, 0.1232], ["N", 1.0, 0.3333, 0.1232], ["Ga", 0.1667, 0.6667, 0.1645], ["Ga", 0.3333, 1.0, 0.1645], ["Ga", 0.1667, 0.1667, 0.1645], ["Ga", 0.3333, 0.5, 0.1645], ["Ga", 0.5, 0.8333, 0.1645], ["Ga", 0.5, 0.3333, 0.1645], ["Ga", 0.6667, 0.6667, 0.1645], ["Ga", 0.8333, 1.0, 0.1645], ["Ga", 0.6667, 0.1667, 0.1645], ["Ga", 0.8333, 0.5, 0.1645], ["Ga", 0.0, 0.8333, 0.1645], ["Ga", 1.0, 0.3333, 0.1645], ["N", 0.0, 0.5, 0.178], ["N", 0.1667, 0.8333, 0.178], ["N", 0.0, 0.0, 0.178], ["N", 0.1667, 0.3333, 0.178], ["N", 0.3333, 0.6667, 0.178], ["N", 0.3333, 0.1667, 0.178], ["N", 0.5, 0.5, 0.178], ["N", 0.6667, 0.8333, 0.178], ["N", 0.5, 0.0, 0.178], ["N", 0.6667, 0.3333, 0.178], ["N", 0.8333, 0.6667, 0.178], ["N", 0.8333, 0.1667, 0.178], ["Ga", 0.0, 0.5, 0.2193], ["Ga", 0.1667, 0.8333, 0.2193], ["Ga", 0.0, 0.0, 0.2193], ["Ga", 0.1667, 0.3333, 0.2193], ["Ga", 0.3333, 0.6667, 0.2193], ["Ga", 0.3333, 0.1667, 0.2193], ["Ga", 0.5, 0.5, 0.2193], ["Ga", 0.6667, 0.8333, 0.2193], ["Ga", 0.5, 0.0, 0.2193], ["Ga", 0.6667, 0.3333, 0.2193], ["Ga", 0.8333, 0.6667, 0.2193], ["Ga", 0.8333, 0.1667, 0.2193], ["N", 0.1667, 0.6667, 0.2328], ["N", 0.3333, 1.0, 0.2328], ["N", 0.1667, 0.1667, 0.2328], ["N", 0.3333, 0.5, 0.2328], ["N", 0.5, 0.8333, 0.2328], ["N", 0.5, 0.3333, 0.2328], ["N", 0.6667, 0.6667, 0.2328], ["N", 0.8333, 1.0, 0.2328], ["N", 0.6667, 0.1667, 0.2328], ["N", 0.8333, 0.5, 0.2328], ["N", 0.0, 0.8333, 0.2328], ["N", 1.0, 0.3333, 0.2328], ["H", 0.3333, 1.0, 0.2544], ["H", 0.1667, 0.1667, 0.2544], ["H", 0.3333, 0.5, 0.2544], ["H", 0.5, 0.8333, 0.2544], ["H", 0.6667, 0.6667, 0.2544], ["H", 0.6667, 0.1667, 0.2544], ["H", 0.8333, 0.5, 0.2544], ["H", 0.0, 0.8333, 0.2544], ["H", 1.0, 0.3333, 0.2544], ["Sc", 0.6935, 0.6929, 0.8165], ["O", 0.3393, 0.9579, 0.9084], ["O", 0.5946, 0.9541, 0.7873], ["Nd", 0.3742, 0.5217, 0.6546], ["O", 0.8137, 0.9026, 0.8037], ["O", 0.6491, 0.8153, 0.6336], ["O", 0.4802, 0.9136, 0.6891], ["O", 0.3517, 0.1388, 0.9581], ["O", 0.5342, 0.4896, 0.6306], ["O", 0.2742, 0.0225, 0.8192], ["Sc", 0.3401, 0.0056, 0.8626], ["Nd", 0.9264, 0.2881, 0.6597], ["O", 0.255, 0.6409, 0.8125], ["O", 0.3219, 0.9532, 0.7483], ["Sc", 0.8084, 0.4995, 0.8324], ["O", 0.0034, 0.3879, 0.8914], ["Nd", 0.7421, 0.1997, 0.775], ["Nd", 0.0254, 0.0964, 0.7238], ["O", 0.3177, 0.1788, 0.6301], ["O", 0.5686, 0.2363, 0.7864], ["O", 0.1722, 0.8628, 0.6305], ["O", 0.5722, 0.7958, 0.7353], ["Nd", 0.9652, 0.6855, 0.7444], ["O", 0.2376, 0.3563, 0.9617], ["Sc", 0.1469, 0.1484, 0.6538], ["Nd", 0.8382, 0.8402, 0.6646], ["O", 0.3183, 0.6566, 0.8988], ["O", 0.8383, 0.4802, 0.7894], ["O", 0.6878, 0.3595, 0.8612], ["Nd", 0.4454, 0.5604, 0.9312], ["O", 0.3144, 0.6683, 0.6336], ["O", 0.0415, 0.0003, 0.8512], ["Nd", 0.5597, 0.5732, 0.7251], ["O", 0.7631, 0.0035, 0.8664], ["O", 0.6707, 0.6097, 0.6814], ["Sc", 0.6393, 0.4438, 0.7772], ["O", 0.8331, 0.1667, 0.8175], ["O", 0.7394, 0.4939, 0.7361], ["Nd", 0.3618, 0.8712, 0.801], ["O", 0.3548, 0.5514, 0.7023], ["Nd", 0.4977, 0.3952, 0.8656], ["O", 0.8841, 0.8477, 0.7346], ["Sc", 0.1571, 0.1937, 0.8765], ["O", 0.8574, 0.7026, 0.8407], ["Sc", 0.063, 0.5685, 0.7966], ["Sc", 0.7431, 0.8633, 0.7621], ["Nd", 0.0237, 0.1278, 0.8114], ["O", 0.6711, 0.6548, 0.7737], ["O", 0.7648, 0.0017, 0.6824], ["Sc", 0.5131, 0.1211, 0.9367], ["O", 0.0167, 0.0942, 0.9093], ["O", 0.1278, 0.1432, 0.7682], ["Nd", 0.8426, 0.8418, 0.8817], ["O", 0.6639, 0.3066, 0.9571], ["O", 0.9778, 0.4772, 0.8358], ["Nd", 0.3391, 0.149, 0.774], ["O", 0.9861, 0.0088, 0.6318], ["O", 0.1035, 0.5772, 0.7545], ["O", 0.1644, 0.329, 0.6327], ["O", 0.1875, 0.8126, 0.8568], ["O", 0.461, 0.3697, 0.753], ["Nd", 0.7665, 0.5357, 0.9368], ["Nd", 0.8024, 0.2354, 0.8683], ["Nd", 0.1871, 0.7039, 0.9312], ["O", 0.5369, 0.9944, 0.9615], ["Sc", 0.0734, 0.8492, 0.8309], ["O", 0.9529, 0.7725, 0.9155], ["O", 0.0039, 0.5074, 0.9569], ["O", 0.1236, 0.0136, 0.6872], ["O", 0.0772, 0.757, 0.7935], ["O", 0.1641, 0.3027, 0.8421], ["Nd", 0.0621, 0.3236, 0.9331], ["O", 0.6129, 0.5107, 0.9038], ["Nd", 0.7333, 0.9869, 0.938], ["O", 0.1485, 0.8412, 0.9627], ["Nd", 0.1867, 0.5177, 0.859], ["O", 0.2803, 0.3833, 0.8962], ["O", 0.6621, 0.3276, 0.6282], ["Nd", 0.319, 0.9921, 0.7012], ["O", 0.4988, 0.9802, 0.8433], ["Sc", 0.4866, 0.1849, 0.6443], ["O", 0.8962, 0.1673, 0.9643], ["O", 0.6348, 0.7826, 0.9079], ["Nd", 0.1112, 0.6799, 0.6538], ["Nd", 0.3052, 0.6926, 0.7279], ["O", 0.1544, 0.7444, 0.7031], ["O", 0.7777, 0.1221, 0.6301], ["Nd", 0.16, 0.999, 0.9291], ["Sc", 0.6811, 0.9581, 0.8257], ["O", 0.6125, 0.4834, 0.8197], ["O", 0.4946, 0.2351, 0.6847], ["O", 0.9937, 0.4748, 0.6297], ["O", 0.0792, 0.2374, 0.684], ["Sc", 0.6508, 0.9878, 0.7158], ["O", 0.6902, 0.8117, 0.9651], ["O", 0.6385, 0.1023, 0.9069], ["O", 0.4882, 0.0148, 0.6308], ["O", 0.8195, 0.0604, 0.7461], ["Sc", 0.6095, 0.9548, 0.6513], ["Sc", 0.71, 0.5015, 0.6514], ["O", 0.6661, 0.1734, 0.7254], ["O", 0.5843, 0.5195, 0.9637], ["O", 0.8173, 0.4278, 0.679], ["O", 0.3322, 0.6627, 0.9597], ["Sc", 0.6753, 0.3373, 0.7081], ["Nd", 0.5107, 0.8594, 0.8834], ["O", 0.3247, 0.1671, 0.8779], ["O", 0.5879, 0.7499, 0.8411], ["O", 0.856, 0.6718, 0.6327]]}, "structure_after_r2scan": {"lattice_angstrom": [[9.567, 5.524, 0.0], [-9.567, 5.524, 0.0], [0.0, 0.0, 47.366]], "sites_fractional": [["Ga", 0.9956, 0.4952, 0.594], ["Ga", 0.1628, 0.8369, 0.5931], ["Ga", 0.9936, 0.9986, 0.5929], ["Ga", 0.1652, 0.3331, 0.5951], ["Ga", 0.3332, 0.6693, 0.5934], ["Ga", 0.3206, 0.1635, 0.5915], ["Ga", 0.503, 0.4923, 0.5918], ["Ga", 0.6625, 0.8261, 0.5925], ["Ga", 0.493, 0.0011, 0.5912], ["Ga", 0.6637, 0.3296, 0.5906], ["Ga", 0.8344, 0.6673, 0.5938], ["Ga", 0.8197, 0.154, 0.5931], ["N", 0.1634, 0.6651, 0.5803], ["N", 0.3274, 1.0, 0.5781], ["N", 0.1579, 0.1664, 0.5787], ["N", 0.3344, 0.5004, 0.5806], ["N", 0.4985, 0.8345, 0.5794], ["N", 0.4939, 0.3248, 0.5777], ["N", 0.6662, 0.6627, 0.5789], ["N", 0.8264, 0.9936, 0.5787], ["N", 0.6621, 0.1634, 0.5777], ["N", 0.8323, 0.4998, 0.5795], ["N", 0.9959, 0.8336, 0.5791], ["N", 0.9936, 0.3263, 0.5811], ["Ga", 0.1661, 0.6665, 0.5385], ["Ga", 0.3325, 0.0001, 0.5374], ["Ga", 0.1652, 0.1669, 0.5377], ["Ga", 0.3333, 0.4999, 0.5385], ["Ga", 0.5, 0.8336, 0.5379], ["Ga", 0.499, 0.3319, 0.5371], ["Ga", 0.6672, 0.6665, 0.5378], ["Ga", 0.8326, 0.9993, 0.5378], ["Ga", 0.6664, 0.1662, 0.5371], ["Ga", 0.8339, 0.5007, 0.538], ["Ga", 0.9993, 0.8335, 0.538], ["Ga", 0.9992, 0.3321, 0.5388], ["N", 0.0, 0.5, 0.524], ["N", 0.1667, 0.8333, 0.524], ["N", 0.0, 0.0, 0.524], ["N", 0.1667, 0.3333, 0.524], ["N", 0.3333, 0.6667, 0.524], ["N", 0.3333, 0.1667, 0.524], ["N", 0.5, 0.5, 0.524], ["N", 0.6667, 0.8333, 0.524], ["N", 0.5, 0.0, 0.524], ["N", 0.6667, 0.3333, 0.524], ["N", 0.8333, 0.6667, 0.524], ["N", 0.8333, 0.1667, 0.524], ["Ga", 0.0, 0.5, 0.4827], ["Ga", 0.1667, 0.8333, 0.4827], ["Ga", 0.0, 0.0, 0.4827], ["Ga", 0.1667, 0.3333, 0.4827], ["Ga", 0.3333, 0.6667, 0.4827], ["Ga", 0.3333, 0.1667, 0.4827], ["Ga", 0.5, 0.5, 0.4827], ["Ga", 0.6667, 0.8333, 0.4827], ["Ga", 0.5, 0.0, 0.4827], ["Ga", 0.6667, 0.3333, 0.4827], ["Ga", 0.8333, 0.6667, 0.4827], ["Ga", 0.8333, 0.1667, 0.4827], ["N", 0.1667, 0.6667, 0.4692], ["N", 0.3333, 1.0, 0.4692], ["N", 0.1667, 0.1667, 0.4692], ["N", 0.3333, 0.5, 0.4692], ["N", 0.5, 0.8333, 0.4692], ["N", 0.5, 0.3333, 0.4692], ["N", 0.6667, 0.6667, 0.4692], ["N", 0.8333, 1.0, 0.4692], ["N", 0.6667, 0.1667, 0.4692], ["N", 0.8333, 0.5, 0.4692], ["N", 0.0, 0.8333, 0.4692], ["N", 1.0, 0.3333, 0.4692], ["Ga", 0.1667, 0.6667, 0.4279], ["Ga", 0.3333, 1.0, 0.4279], ["Ga", 0.1667, 0.1667, 0.4279], ["Ga", 0.3333, 0.5, 0.4279], ["Ga", 0.5, 0.8333, 0.4279], ["Ga", 0.5, 0.3333, 0.4279], ["Ga", 0.6667, 0.6667, 0.4279], ["Ga", 0.8333, 1.0, 0.4279], ["Ga", 0.6667, 0.1667, 0.4279], ["Ga", 0.8333, 0.5, 0.4279], ["Ga", 0.0, 0.8333, 0.4279], ["Ga", 1.0, 0.3333, 0.4279], ["N", 0.0, 0.5, 0.4144], ["N", 0.1667, 0.8333, 0.4144], ["N", 0.0, 0.0, 0.4144], ["N", 0.1667, 0.3333, 0.4144], ["N", 0.3333, 0.6667, 0.4144], ["N", 0.3333, 0.1667, 0.4144], ["N", 0.5, 0.5, 0.4144], ["N", 0.6667, 0.8333, 0.4144], ["N", 0.5, 0.0, 0.4144], ["N", 0.6667, 0.3333, 0.4144], ["N", 0.8333, 0.6667, 0.4144], ["N", 0.8333, 0.1667, 0.4144], ["Ga", 0.0, 0.5, 0.373], ["Ga", 0.1667, 0.8333, 0.373], ["Ga", 0.0, 0.0, 0.373], ["Ga", 0.1667, 0.3333, 0.373], ["Ga", 0.3333, 0.6667, 0.373], ["Ga", 0.3333, 0.1667, 0.373], ["Ga", 0.5, 0.5, 0.373], ["Ga", 0.6667, 0.8333, 0.373], ["Ga", 0.5, 0.0, 0.373], ["Ga", 0.6667, 0.3333, 0.373], ["Ga", 0.8333, 0.6667, 0.373], ["Ga", 0.8333, 0.1667, 0.373], ["N", 0.1667, 0.6667, 0.3595], ["N", 0.3333, 1.0, 0.3595], ["N", 0.1667, 0.1667, 0.3595], ["N", 0.3333, 0.5, 0.3595], ["N", 0.5, 0.8333, 0.3595], ["N", 0.5, 0.3333, 0.3595], ["N", 0.6667, 0.6667, 0.3595], ["N", 0.8333, 1.0, 0.3595], ["N", 0.6667, 0.1667, 0.3595], ["N", 0.8333, 0.5, 0.3595], ["N", 0.0, 0.8333, 0.3595], ["N", 1.0, 0.3333, 0.3595], ["H", 0.3333, 1.0, 0.338], ["H", 0.1667, 0.1667, 0.338], ["H", 0.3333, 0.5, 0.338], ["H", 0.5, 0.8333, 0.338], ["H", 0.6667, 0.6667, 0.338], ["H", 0.6667, 0.1667, 0.338], ["H", 0.8333, 0.5, 0.338], ["H", 0.0, 0.8333, 0.338], ["H", 1.0, 0.3333, 0.338], ["Ga", 0.0063, 0.5064, 0.9965], ["Ga", 0.1682, 0.8402, 0.9995], ["Ga", 0.9916, 0.9985, 0.0047], ["Ga", 0.1775, 0.3403, 0.9973], ["Ga", 0.3396, 0.6692, 0.9985], ["Ga", 0.3372, 0.1635, 0.9947], ["Ga", 0.5037, 0.5014, 0.9988], ["Ga", 0.6774, 0.8334, 0.0004], ["Ga", 0.5064, 0.9984, 0.9994], ["Ga", 0.6647, 0.332, 0.9961], ["Ga", 0.8334, 0.6712, 0.0076], ["Ga", 0.8383, 0.1748, 0.0009], ["N", 0.1702, 0.6722, 0.0121], ["N", 0.3382, 0.0017, 0.0127], ["N", 0.1681, 0.1645, 0.0106], ["N", 0.3393, 0.5032, 0.0133], ["N", 0.5082, 0.8329, 0.013], ["N", 0.4987, 0.331, 0.0116], ["N", 0.6657, 0.6647, 0.0159], ["N", 0.8337, 0.0077, 0.0158], ["N", 0.6697, 0.1721, 0.0131], ["N", 0.8351, 0.5016, 0.0112], ["N", 0.0009, 0.8371, 0.0151], ["N", 0.0095, 0.3428, 0.0124], ["Ga", 0.1673, 0.6669, 0.0537], ["Ga", 0.3349, 0.0013, 0.0538], ["Ga", 0.1694, 0.1687, 0.0538], ["Ga", 0.3343, 0.5009, 0.0541], ["Ga", 0.5005, 0.8332, 0.0542], ["Ga", 0.4996, 0.3326, 0.0532], ["Ga", 0.664, 0.666, 0.0563], ["Ga", 0.8322, 0.0011, 0.0561], ["Ga", 0.6666, 0.1673, 0.0541], ["Ga", 0.8332, 0.4969, 0.0543], ["Ga", 0.002, 0.8347, 0.0565], ["Ga", 0.0023, 0.3352, 0.0538], ["N", 0.0, 0.5, 0.0683], ["N", 0.1667, 0.8333, 0.0683], ["N", 0.0, 0.0, 0.0683], ["N", 0.1667, 0.3333, 0.0683], ["N", 0.3333, 0.6667, 0.0683], ["N", 0.3333, 0.1667, 0.0683], ["N", 0.5, 0.5, 0.0683], ["N", 0.6667, 0.8333, 0.0683], ["N", 0.5, 0.0, 0.0683], ["N", 0.6667, 0.3333, 0.0683], ["N", 0.8333, 0.6667, 0.0683], ["N", 0.8333, 0.1667, 0.0683], ["Ga", 0.0, 0.5, 0.1097], ["Ga", 0.1667, 0.8333, 0.1097], ["Ga", 0.0, 0.0, 0.1097], ["Ga", 0.1667, 0.3333, 0.1097], ["Ga", 0.3333, 0.6667, 0.1097], ["Ga", 0.3333, 0.1667, 0.1097], ["Ga", 0.5, 0.5, 0.1097], ["Ga", 0.6667, 0.8333, 0.1097], ["Ga", 0.5, 0.0, 0.1097], ["Ga", 0.6667, 0.3333, 0.1097], ["Ga", 0.8333, 0.6667, 0.1097], ["Ga", 0.8333, 0.1667, 0.1097], ["N", 0.1667, 0.6667, 0.1232], ["N", 0.3333, 1.0, 0.1232], ["N", 0.1667, 0.1667, 0.1232], ["N", 0.3333, 0.5, 0.1232], ["N", 0.5, 0.8333, 0.1232], ["N", 0.5, 0.3333, 0.1232], ["N", 0.6667, 0.6667, 0.1232], ["N", 0.8333, 1.0, 0.1232], ["N", 0.6667, 0.1667, 0.1232], ["N", 0.8333, 0.5, 0.1232], ["N", 0.0, 0.8333, 0.1232], ["N", 1.0, 0.3333, 0.1232], ["Ga", 0.1667, 0.6667, 0.1645], ["Ga", 0.3333, 1.0, 0.1645], ["Ga", 0.1667, 0.1667, 0.1645], ["Ga", 0.3333, 0.5, 0.1645], ["Ga", 0.5, 0.8333, 0.1645], ["Ga", 0.5, 0.3333, 0.1645], ["Ga", 0.6667, 0.6667, 0.1645], ["Ga", 0.8333, 1.0, 0.1645], ["Ga", 0.6667, 0.1667, 0.1645], ["Ga", 0.8333, 0.5, 0.1645], ["Ga", 0.0, 0.8333, 0.1645], ["Ga", 1.0, 0.3333, 0.1645], ["N", 0.0, 0.5, 0.178], ["N", 0.1667, 0.8333, 0.178], ["N", 0.0, 0.0, 0.178], ["N", 0.1667, 0.3333, 0.178], ["N", 0.3333, 0.6667, 0.178], ["N", 0.3333, 0.1667, 0.178], ["N", 0.5, 0.5, 0.178], ["N", 0.6667, 0.8333, 0.178], ["N", 0.5, 0.0, 0.178], ["N", 0.6667, 0.3333, 0.178], ["N", 0.8333, 0.6667, 0.178], ["N", 0.8333, 0.1667, 0.178], ["Ga", 0.0, 0.5, 0.2193], ["Ga", 0.1667, 0.8333, 0.2193], ["Ga", 0.0, 0.0, 0.2193], ["Ga", 0.1667, 0.3333, 0.2193], ["Ga", 0.3333, 0.6667, 0.2193], ["Ga", 0.3333, 0.1667, 0.2193], ["Ga", 0.5, 0.5, 0.2193], ["Ga", 0.6667, 0.8333, 0.2193], ["Ga", 0.5, 0.0, 0.2193], ["Ga", 0.6667, 0.3333, 0.2193], ["Ga", 0.8333, 0.6667, 0.2193], ["Ga", 0.8333, 0.1667, 0.2193], ["N", 0.1667, 0.6667, 0.2328], ["N", 0.3333, 1.0, 0.2328], ["N", 0.1667, 0.1667, 0.2328], ["N", 0.3333, 0.5, 0.2328], ["N", 0.5, 0.8333, 0.2328], ["N", 0.5, 0.3333, 0.2328], ["N", 0.6667, 0.6667, 0.2328], ["N", 0.8333, 1.0, 0.2328], ["N", 0.6667, 0.1667, 0.2328], ["N", 0.8333, 0.5, 0.2328], ["N", 0.0, 0.8333, 0.2328], ["N", 1.0, 0.3333, 0.2328], ["H", 0.3333, 1.0, 0.2544], ["H", 0.1667, 0.1667, 0.2544], ["H", 0.3333, 0.5, 0.2544], ["H", 0.5, 0.8333, 0.2544], ["H", 0.6667, 0.6667, 0.2544], ["H", 0.6667, 0.1667, 0.2544], ["H", 0.8333, 0.5, 0.2544], ["H", 0.0, 0.8333, 0.2544], ["H", 1.0, 0.3333, 0.2544], ["Sc", 0.6427, 0.661, 0.8161], ["O", 0.3126, 0.9395, 0.9062], ["O", 0.536, 0.9246, 0.7893], ["Nd", 0.3911, 0.529, 0.6548], ["O", 0.7616, 0.8752, 0.804], ["O", 0.6494, 0.8091, 0.632], ["O", 0.4136, 0.874, 0.6918], ["O", 0.3438, 0.1397, 0.9561], ["O", 0.526, 0.4701, 0.6299], ["O", 0.224, 0.0034, 0.8172], ["Sc", 0.2868, 0.9834, 0.8613], ["Nd", 0.8813, 0.2917, 0.661], ["O", 0.2092, 0.6217, 0.8138], ["O", 0.257, 0.9387, 0.7512], ["Sc", 0.7648, 0.4696, 0.8338], ["O", 0.9916, 0.321, 0.8875], ["Nd", 0.6794, 0.1613, 0.7773], ["Nd", 0.968, 0.0724, 0.7239], ["O", 0.2989, 0.1616, 0.6307], ["O", 0.5146, 0.214, 0.7873], ["O", 0.1591, 0.8494, 0.6312], ["O", 0.522, 0.772, 0.7369], ["Nd", 0.9507, 0.6785, 0.7428], ["O", 0.2122, 0.3615, 0.9593], ["Sc", 0.1241, 0.1507, 0.6559], ["Nd", 0.8294, 0.8364, 0.6638], ["O", 0.2787, 0.6454, 0.8987], ["O", 0.7905, 0.4273, 0.7915], ["O", 0.6486, 0.3282, 0.8625], ["Nd", 0.4074, 0.5495, 0.9259], ["O", 0.3461, 0.6852, 0.633], ["O", 0.9821, 0.9797, 0.8502], ["Nd", 0.5496, 0.572, 0.7247], ["O", 0.7144, 0.9788, 0.8677], ["O", 0.6412, 0.6029, 0.6799], ["Sc", 0.6098, 0.421, 0.7764], ["O", 0.7808, 0.1365, 0.8189], ["O", 0.7276, 0.492, 0.7374], ["Nd", 0.305, 0.8483, 0.8013], ["O", 0.3391, 0.5351, 0.7013], ["Nd", 0.4599, 0.367, 0.866], ["O", 0.8325, 0.8235, 0.7341], ["Sc", 0.1086, 0.1964, 0.8769], ["O", 0.8089, 0.6757, 0.8397], ["Sc", 0.0181, 0.5412, 0.797], ["Sc", 0.697, 0.8405, 0.7629], ["Nd", 0.9722, 0.1054, 0.8111], ["O", 0.6171, 0.6238, 0.7735], ["O", 0.7129, 0.9636, 0.6838], ["Sc", 0.5236, 0.1387, 0.9384], ["O", 0.9986, 0.098, 0.9149], ["O", 0.0806, 0.1319, 0.7671], ["Nd", 0.7765, 0.8041, 0.8769], ["O", 0.6595, 0.3299, 0.957], ["O", 0.9389, 0.4567, 0.8392], ["Nd", 0.2923, 0.1358, 0.7735], ["O", 0.9786, 0.0072, 0.6317], ["O", 0.0811, 0.568, 0.7556], ["O", 0.1842, 0.341, 0.6343], ["O", 0.129, 0.7986, 0.8562], ["O", 0.4575, 0.3383, 0.7428], ["Nd", 0.7382, 0.5771, 0.9364], ["Nd", 0.778, 0.2173, 0.8667], ["Nd", 0.1962, 0.7184, 0.9357], ["O", 0.5275, 0.9952, 0.9612], ["Sc", 0.0187, 0.8314, 0.8294], ["O", 0.9056, 0.7839, 0.9145], ["O", 0.0116, 0.5162, 0.9572], ["O", 0.081, 0.0014, 0.6887], ["O", 0.0217, 0.7248, 0.7932], ["O", 0.1195, 0.2854, 0.8389], ["Nd", 0.0254, 0.3272, 0.935], ["O", 0.5933, 0.5222, 0.9004], ["Nd", 0.7565, 0.9818, 0.9344], ["O", 0.127, 0.8475, 0.9624], ["Nd", 0.1605, 0.5035, 0.8579], ["O", 0.2772, 0.3903, 0.8885], ["O", 0.6575, 0.3177, 0.6295], ["Nd", 0.2737, 0.9755, 0.704], ["O", 0.4407, 0.942, 0.8447], ["Sc", 0.4697, 0.1755, 0.6455], ["O", 0.8571, 0.1728, 0.963], ["O", 0.5956, 0.7753, 0.9123], ["Nd", 0.1598, 0.6916, 0.6552], ["Nd", 0.2753, 0.6672, 0.7261], ["O", 0.1159, 0.7242, 0.703], ["O", 0.7673, 0.1125, 0.6311], ["Nd", 0.1413, 0.9967, 0.9256], ["Sc", 0.6249, 0.9253, 0.8274], ["O", 0.5673, 0.4529, 0.8203], ["O", 0.4415, 0.1968, 0.6855], ["O", 0.9971, 0.4886, 0.6335], ["O", 0.015, 0.2126, 0.6833], ["Sc", 0.5969, 0.9612, 0.7164], ["O", 0.774, 0.8463, 0.968], ["O", 0.6351, 0.1015, 0.9089], ["O", 0.4788, 0.0091, 0.6307], ["O", 0.7656, 0.0368, 0.7468], ["Sc", 0.5923, 0.935, 0.6494], ["Sc", 0.6979, 0.4946, 0.6528], ["O", 0.5972, 0.1382, 0.7285], ["O", 0.5498, 0.5401, 0.9618], ["O", 0.7495, 0.3829, 0.6822], ["O", 0.34, 0.672, 0.96], ["Sc", 0.6057, 0.3072, 0.7137], ["Nd", 0.48, 0.8701, 0.8885], ["O", 0.265, 0.1399, 0.8794], ["O", 0.5559, 0.7236, 0.8442], ["O", 0.8361, 0.6687, 0.6335]]}, "definitions": "The barrier for holes is the channel's valence edge less the insulator's, and that for electrons is the insulator's conduction edge less the channel's. By our own rule, the glass's valence edge passes over one filled level for every 20 anions, which in oxides usually puts it 0.2 to 0.7 eV under the highest, and with nitrogen can put it further. Its conduction edge passes over up to as many empty levels that are spread over fewer than ten atoms.", "run_times": ["r²SCAN and HSE06 on the channel's crystal in our DFT code (4 atoms): 11 s on 16 vCPUs (Intel Xeon).", "melt, quench and vibrations of the glass with PET-MAD, 6 runs (100 atoms): 854 to 1,808 s each on 4 vCPUs (AMD EPYC, Intel Xeon).", "r²SCAN relaxation of the glass in our DFT code, 6 runs (100 atoms): 264 to 701 s each on 16 vCPUs (AMD EPYC, Intel Xeon).", "levels of the glass in our DFT code, once with HSE06 and twice with dielectric-dependent PBE0, 6 runs (100 atoms): 231 to 474 s each on 16 vCPUs (AMD EPYC, Intel Xeon).", "melt and quench of the insulator on the channel with PET-MAD, 10 runs (277 atoms): 620 to 1,529 s each on 16 vCPUs (AMD EPYC, Intel Xeon).", "r²SCAN relaxation of the stack in our DFT code, 10 runs (367 atoms): 399 to 919 s each on 16 vCPUs (AMD EPYC, Intel Xeon)."]}